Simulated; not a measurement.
{"formula": "Ni2GeSi", "space_group": "P2_1/m", "property": "electric field gradients and quadrupole couplings", "method": {"name": "r²SCAN", "program": "our DFT code", "known_error": "In our tests on 74 crystals, 83 quadrupole couplings of various elements lay typically 10% from the measured ones, and within 25% four times in five, though small ones can be far off."}, "notes": ["The gradients are for atoms at rest. Vzz is the tensor's principal value of largest size. A coupling is the size of eQVzz/h, for the isotope's tabulated quadrupole moment Q (Stone, IAEA, INDC(NDS)-0833, 2021). A site's number counts its element's sites in the structure's order."], "caution": "Some of these results are doubtful; see the notes after them.", "values": {"sites": {"Ni1": {"Vzz_1e21_V_per_m2": -2.06, "asymmetry": 0.05, "isotope": "61Ni", "quadrupole_coupling_size_MHz": 8.08, "highest_NQR_line_MHz": 4.04}, "Ni2": {"Vzz_1e21_V_per_m2": -1.0, "asymmetry": 0.79, "isotope": "61Ni", "quadrupole_coupling_size_MHz": 3.93, "highest_NQR_line_MHz": 2.16}, "Ge": {"Vzz_1e21_V_per_m2": 6.13, "asymmetry": 0.94, "Vzz_axis": "at 85° to its shortest bond (to Ni)", "isotope": "73Ge", "quadrupole_coupling_size_MHz": 29.1, "highest_NQR_line_MHz": 4.48}, "Si": {"Vzz_1e21_V_per_m2": -2.12, "asymmetry": 0.82}}}, "structure": {"cell": {"a": 5.214, "b": 3.381, "c": 5.72, "beta": 90.08}, "sites": [["Ni", "2e", 0.001, 0.25, 0.2977], ["Ni", "2e", 0.5109, 0.25, 0.1806], ["Ge", "2e", 0.6874, 0.25, 0.588], ["Si", "2e", 0.1834, 0.25, 0.9211]], "relaxed_in": "r²SCAN", "starting_structure": "an ordered model of a disordered alloy, made by putting other elements into a structure from the Materials Project or the Crystallography Open Database and relaxing it with the learned potential PET-OMat"}, "ground_state": {"method": "r²SCAN", "program": "our DFT code", "energy_above_hull_meV_per_atom": 33, "magnetic_order": "none"}, "notes_on_the_results": {"notes": ["By Löwdin's projections, Ge's p orbital along the axis of Vzz holds 0.92 electrons, and the two across it 1.01 each on average. These counts move charge from anions to cations, so they compare only between sites with like neighbours, and to about 0.03 electron. In our tests an imbalance of under 0.2 electron followed the gradient poorly.", "The gradient at Ni1 and Ni2 is less sure than the known error says. In our repeats of gradients over 0.3 × 10²¹ V/m² that passed our other checks, our DFT code's and VASP's sizes differed by over a quarter at 17 of 48 sites of Ni and 12 of 44 of Ir, against 4% of all others.", "At Ni1, Ni2 and Si, a coarser mesh of k-points may change the gradient by up to a quarter, or by 0.04 × 10²¹ V/m² where it is small.", "Where the asymmetry is near 1, Vzz's sign and axis say little."]}, "run_times": {"this_property": ["Our DFT code, r²SCAN single point with electric field gradients, 2 runs (8 atoms): 23 s (1,848 k-points) and 31 s (3,740 k-points) on 16 vCPUs (AMD EPYC).", "Our DFT code, r²SCAN single point (8 atoms, 840 k-points): 14 s on 16 vCPUs (AMD EPYC).", "Together these used 18 vCPU-minutes."]}}